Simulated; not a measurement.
{"formula": "K3OsBr2F6", "space_group": "C2/m", "property": "Bader charges", "method": {"name": "r²SCAN, with Bader's analysis of the density", "program": "our DFT code", "known_error": "In our tests on over 100 crystals, our DFT code's and VASP's mean charges of an element differed by 0.01 e in the median, and by about 0.3 e at most, in perchlorates, where our DFT code's match a calculation with all the electrons."}, "notes": ["A Bader charge is not an oxidation state: in a salt it's usually smaller, and in an alloy it also counts how the atoms share the space.", "Our own script averages the atoms' charges, and gives any maximum of the density on a bond between two like atoms of a non-metal or metalloid to those atoms.", "The values leave out spin–orbit coupling.", "The remaining notes are on the crystal's structure and ground state.", "With spin–orbit coupling a gap in r²SCAN is usually too narrow, so it needn't be nearer the real one than the gap without.", "The magnetic orders were compared without spin–orbit coupling, which is strong on Os, and can change which is lowest.", "r²SCAN can choose the wrong magnetic order, or give one to a crystal that really has none."], "caution": "The crystal's structure or ground state is in some doubt; see the notes after the results.", "structure": {"cell": {"a": 15.788, "b": 7.657, "c": 4.977, "beta": 93.73}, "sites": [["K", "2a", 0, 0, 0], ["K", "4f", 0.25, 0.25, 0.5], ["Os", "2d", 0, 0.5, 0.5], ["Br", "4i", 0.1973, 0, 0.9955], ["F", "4i", 0.3857, 0, 0.5983], ["F", "8j", 0.0296, 0.3204, 0.7482]], "relaxed_in": "r²SCAN", "starting_structure": "a calculated one from the Alexandria database"}, "values": {"mean_charges_e": {"K": 0.88, "Os": 2.76, "Br": -0.82, "F": -0.62}, "mean_basin_volumes_Å3": {"K": 22.0, "Os": 10.6, "Br": 46.7, "F": 17.1}}, "ground_state": {"method": "r²SCAN", "program": "our DFT code", "energy_above_hull_meV_per_atom": 63, "magnetic_order": "antiferromagnetic"}, "notes_on_the_results": {"notes": ["The basins leave out 9% of the cell, where the density is under 0.001 electrons per bohr³.", "The remaining notes are on the crystal's structure and ground state.", "Without a U, the gap in r²SCAN of a compound with moments on an open d shell can be several times too narrow."]}, "run_times": {"this_property": ["Our DFT code, r²SCAN single point with Bader charges (24 atoms, 72 k-points, spin-polarised): 82 s on 16 vCPUs (Intel Xeon)."]}}